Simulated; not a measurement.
{"formula": "MnIn2TiO6", "space_group": "R3", "property": "lattice thermal conductivity", "of": {"temperature_K": 300}, "method": {"name": "the phonons' Boltzmann equation with three-phonon, four-phonon and isotope scattering but none by spins, and wave-like tunnelling between branches, on forces from r²SCAN+U", "program": "The DFT code, phono3py 4.13 and FourPhonon 1.3, with our own scripts for the force constants", "known_error": "In our test of r²SCAN near 300 K on 44 crystals that are bonded in three dimensions, it lay typically 13% above single crystals' measured values and 50% above polycrystals', and one in ten was off by a factor of 2. None of those was a metal or a magnet, or held hydrogen."}, "notes": ["The crystal is taken as perfectly ordered, and any mixing of its elements on one kind of site, as in a solid solution, would usually lower the conductivity, and greatly if their masses differ widely.", "The conductivity is a mean over directions, for the perfect lattice as it is at 0 K, whether or not that survives to this temperature.", "The force constants were fitted to the forces in 142 randomly displaced supercells, with Born charges found by perturbation theory with PBEsol+U, on the crystal as relaxed in that, with a U of 3.9 eV on Mn.", "The forces are those of the ferromagnetic state that was calculated, at 0 K. Heat that the spins carry is left out, and so is their scattering of phonons. That scattering would lower the lattice's part, above all where the spins are disordered. In our test at 300 K, MnF₂, MnO and MnTe, and NiO and Fe₂O₃ with a U, came out at 0.7 to 1.4 times their measured conductivities, but Cr₂O₃ at 3.4 times.", "The strongest bonds set the cubic forces' share, which says little of a loosely held atom.", "The carriers' medians are weighted by the heat that each mode carries, and that of the free path needn't be the product of the other two. These medians follow whichever modes still carry the heat, so more scattering can raise them.", "Branches are counted from the lowest at each wavevector.", "The phonons' mesh has 1,089 wavevectors, and a listed mode's share of the heat is that of all its equivalent wavevectors together. The modes nearest Γ also stand for the longer waves that the mesh misses, so their shares, and those of the lowest frequencies, depend on the mesh.", "Tunnelling between branches is in the conductivity, and is left out of the shares of the heat and of the medians.", "An element's sites are numbered in the order in which the structure lists them.", "The heat capacity and the diffusivity too are the vibrations' alone.", "Wavevectors q are in the reciprocal axes of the conventional cell.", "The remaining notes are on the crystal's structure and ground state.", "In our tests on oxides of divalent Mn or Ni, the gap in r²SCAN with a U was mostly too narrow, by up to 1.8 eV.", "r²SCAN+U can choose the wrong magnetic order, or give one to a crystal that really has none."], "caution": "The crystal's structure or ground state is in some doubt; see the notes after the results.", "structure": {"cell": {"a": 5.357, "c": 14.28}, "sites": [["Mn", "3a", 0, 0, 0], ["In", "3a", 0, 0, 0.2196], ["In", "3a", 0, 0, 0.7201], ["Ti", "3a", 0, 0, 0.5086], ["O", "9b", 0.0075, 0.7182, 0.6071], ["O", "9b", 0.0333, 0.3328, 0.1141]], "relaxed_in": "r²SCAN+U (U = 1.7 eV on Mn and 1.4 eV on Ti)", "starting_structure": "a calculated one from the Alexandria database"}, "values": {"conductivity_W_per_m_K": 7.4, "conductivity_by_axis_W_per_m_K": {"a": 7.5, "b": 7.5, "c": 7.2}, "isotopically_pure_conductivity_W_per_m_K": 7.4, "conductivity_in_100_nm_grains_W_per_m_K": 4.3, "conductivity_by_axis_within_one_100_nm_grain_W_per_m_K": {"a": 4.4, "b": 4.4, "c": 4.1}, "frequency_below_which_heat_is_carried_in_100_nm_grains_cm-1": {"50%": 77, "90%": 175}, "percent_of_heat_by_the_lowest_three_branches_in_100_nm_grains": 79, "lattice_thermal_diffusivity_mm2_per_s": 2.7, "isochoric_heat_capacity_MJ_per_m3_K": 2.76, "heat_carriers": {"median_free_path_nm": 62, "median_speed_km_per_s": 3.1, "median_lifetime_ps": 17, "percent_of_heat_capacity_that_carries_half_the_heat": 0.47}, "frequency_below_which_heat_is_carried_cm-1": {"50%": 60, "90%": 131}, "percent_of_heat_by_frequency_cm-1": {"0 to 40": 21, "40 to 60": 29, "60 to 80": 19, "80 to 100": 15, "100 to 120": 4, "120 to 140": 3, "140 to 160": 3, "160 to 180": 1, "180 to 200": 1, "over 200": 4}, "percent_of_heat_by_branch": {"1": 21, "2": 37, "3": 30, "4": 2, "5": 2, "6": 2, "7 to 30": 6}, "modes_that_carry_the_most_heat": [{"branch": 3, "at": "q = (1/11, 0, 0)", "equivalent_wavevectors": 6, "frequency_cm-1": 45, "speed_km_per_s": 6.8, "lifetime_ps": 41, "percent_of_heat": 8.2}, {"branch": 2, "at": "q = (1/11, 0, 0)", "equivalent_wavevectors": 6, "frequency_cm-1": 23, "speed_km_per_s": 3.5, "lifetime_ps": 90, "percent_of_heat": 5.0}, {"branch": 3, "at": "q = (0, 0, 1/3)", "equivalent_wavevectors": 2, "frequency_cm-1": 47, "speed_km_per_s": 5.9, "lifetime_ps": 68, "percent_of_heat": 4.8}, {"branch": 2, "at": "q = (1/11, 0, 1/3)", "equivalent_wavevectors": 6, "frequency_cm-1": 35, "speed_km_per_s": 3.4, "lifetime_ps": 84, "percent_of_heat": 4.3}, {"branch": 3, "at": "q = (1/11, 0, 1/3)", "equivalent_wavevectors": 6, "frequency_cm-1": 65, "speed_km_per_s": 6.2, "lifetime_ps": 18, "percent_of_heat": 3.1}, {"branch": 1, "at": "q = (1/11, 0, 0)", "equivalent_wavevectors": 6, "frequency_cm-1": 20, "speed_km_per_s": 3.1, "lifetime_ps": 70, "percent_of_heat": 3.1}, {"branch": 1, "at": "q = (0, 1/11, 1/3)", "equivalent_wavevectors": 6, "frequency_cm-1": 34, "speed_km_per_s": 3.4, "lifetime_ps": 51, "percent_of_heat": 2.7}, {"branch": 2, "at": "q = (0, 1/11, 1/3)", "equivalent_wavevectors": 6, "frequency_cm-1": 36, "speed_km_per_s": 3.4, "lifetime_ps": 50, "percent_of_heat": 2.7}], "heat_capacity_weighted_anharmonic_linewidth_percent_of_frequency": 2.3, "cubic_forces_at_classical_thermal_displacements_percent_of_harmonic": 16, "four_phonon_percent_of_heat_carrying_phonons_scattering": 6, "tunnelling_percent_of_conductivity": 5}, "ground_state": {"method": "r²SCAN+U", "program": "dft", "energy_above_hull_meV_per_atom": 54, "magnetic_order": "ferromagnetic", "kind_of_order_is_decided_in_this_method": false}, "notes_on_the_results": {"notes": ["The conductivity would be 6% higher without four-phonon scattering, and unchanged in the relaxation-time approximation.", "Our own correction for the longest sound waves, which phono3py's mesh samples poorly, gives 15% of the conductivity.", "The grains' walls are taken to scatter every phonon. The conductivity in grains includes 0.35 W/(m K) of tunnelling, which was calculated again with the walls' scattering added to the modes' widths. The values by axis within one grain include tunnelling.", "Tunnelling isn't calculated again for the mean values without four-phonon scattering and with one isotope of each element, but is held at 0.35 W/(m K).", "By the fitted force constants, the lowest optical mode at Γ is 130 cm⁻¹, moving the atoms mostly along c, with 65% of its kinetic energy on In (36% on In1 and 29% on In2) and 20% on Mn; and the lowest mode of the waves that double the cell, at q = (1/2, 0, 1/2), is 92 cm⁻¹, with 63% of its kinetic energy on In (37% on In1 and 26% on In2), 19% on Mn and 11% on O. A mode can be low because its atoms are heavy, so these shares needn't show which atom is held most loosely.", "A separate calculation of its harmonic spectrum, by frozen waves, found no imaginary mode at its own wavevectors.", "The remaining notes are on the crystal's structure and ground state.", "The magnetic order is undecided, since the lowest states are too close to rank with confidence.", "The gap depends on the order: in r²SCAN+U and on the same k-points, another state, with opposed spins and no net moment, has a gap that is 0.29 eV wider."]}, "run_times": {"this_property": ["Drawing of randomly displaced supercells: 1 s on 4 vCPUs (Intel Xeon).", "r²SCAN+U single point, 146 runs (spin-polarised): from 8 s (30 atoms, 18 k-points) to 41 s (40 atoms, 18 k-points) on 16 vCPUs, summing to 35 min.", "PBEsol+U single point, 2 runs (10 atoms, spin-polarised): 7 s (98 k-points) and 16 s (7×7×7 k-mesh) on 4 vCPUs (Intel Xeon).", "PBEsol+U relaxation (10 atoms, 98 k-points, spin-polarised, 5 steps): 11 s on 4 vCPUs (Intel Xeon).", "PBEsol+U single point with band energies (10 atoms, 7×7×7 k-mesh, bands at 92 k-points, spin-polarised): 12 s on 16 vCPUs (AMD EPYC).", "PBEsol+U single point with band energies, 2 runs (10 atoms, 7×7×7 k-mesh, spin-polarised): 19 s (bands at 7 k-points) and 21 s (bands at 17 k-points) on 4 vCPUs (Intel Xeon).", "PBEsol+U DFPT permittivity and Born charges with their ground state (10 atoms, 5×5×5 k-mesh, further k-points of its own for the field's response, spin-polarised): 24 s on 16 vCPUs (AMD EPYC).", "phono3py and FourPhonon, phonon Boltzmann transport with three-phonon scattering and randomly sampled four-phonon processes, after a fit of force constants to given forces (10 atoms, 1,089 three-phonon q-points): 8.2 min on 16 vCPUs (AMD EPYC).", "Together these used 12 vCPU-hours."]}}